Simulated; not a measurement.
{"formula": "YF3", "space_group": "Pnma", "property": "core-level binding energy in X-ray photoemission", "of": {"line": "Y 3d5/2"}, "method": {"name": "HSE06 without the valence electrons' spin–orbit coupling, with a core electron taken out of one atom in a supercell of 64 atoms, and the valence electrons relaxed (ΔSCF)", "program": "dft", "known_error": "In our tests without moments, this calculation in HSE06 put 15 measured lines of elements past Ti too low by 0.4 to 2.8 eV, so only differences between one element's crystals should be set against measurements."}, "notes": ["The hole leaves the supercell charged. The DFT code adds 0.88 eV for its periodic images, with the electrons' permittivity of 2.5 to 2.6 that it gives in r²SCAN.", "Counted from the valence band's top, an energy tells as much of that top as of the atom's charge, and a spectrum that is counted from the Fermi level would lie higher.", "The energies are the calculation's own, with no measured line to set their scale. In the supercell, the DFT code's search for a lower state of the electrons was off. Satellites, vibrations and surfaces are left out.", "The remaining notes are on the crystal's structure and ground state.", "The gap of a halide in r²SCAN is typically 25 to 35% too narrow, by our tests."], "values": {"binding_energy_from_the_valence_band_top_eV": 152.72, "counted_from": "the valence band's top"}, "structure": {"cell": {"a": 6.378, "b": 6.862, "c": 4.375}, "sites": [["Y", "4c", 0.1311, 0.25, 0.0621], ["F", "4c", 0.4775, 0.25, 0.912], ["F", "8d", 0.1653, 0.5632, 0.8798]], "relaxed_in": "r²SCAN", "starting_structure": "a measured one from the Crystallography Open Database"}, "ground_state": {"method": "r²SCAN", "program": "dft", "energy_above_hull_meV_per_atom": 0, "magnetic_order": "none"}, "notes_on_the_results": {"notes": ["The same calculation in plain r²SCAN gives 155.06 eV. Part of that difference is the core's own, and alike in all of the element's crystals."]}, "run_times": {"this_property": ["HSE06 single point (16 atoms, 36 k-points): 13 s on 16 vCPUs (AMD EPYC).", "r²SCAN DFPT permittivity and Born charges with their ground state (16 atoms, 48 k-points, further k-points of its own for the field's response): 20 s on 4 vCPUs (Intel Xeon Platinum 8259CL).", "pydefect, image-charge correction: 2 s on 4 vCPUs (Intel Xeon).", "HSE06 ΔSCF core-level binding energy from a ground state and a spin-polarised core-hole run (64 atoms, 9 k-points): 18 min on 16 vCPUs (AMD EPYC).", "r²SCAN single point (16 atoms, 36 k-points): 6 s on 4 vCPUs (AMD EPYC).", "r²SCAN ΔSCF core-level binding energy from a ground state and a spin-polarised core-hole run (64 atoms, 9 k-points): 51 s on 16 vCPUs (AMD EPYC).", "Together these used 5.2 vCPU-hours."]}}